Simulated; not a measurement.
{"formula": "MgAgZnGa2", "space_group": "Cmcm", "property": "Bader charges", "method": {"name": "r²SCAN, with Bader's analysis of the density", "program": "our DFT code", "known_error": "In our tests on over 100 crystals, our DFT code's and VASP's mean charges of an element differed by 0.01 e in the median, and by about 0.3 e at most, in perchlorates, where our DFT code's match a calculation with all the electrons."}, "notes": ["A Bader charge is not an oxidation state: in a salt it's usually smaller, and in an alloy it also counts how the atoms share the space.", "Our own script averages the atoms' charges, and gives any maximum of the density on a bond between two like atoms of a non-metal or metalloid to those atoms.", "Electrons between the atoms, as in an electride, count as an atom's unless the density has a maximum there."], "values": {"mean_charges_e": {"Mg": 1.56, "Ag": -0.57, "Zn": -0.64, "Ga": -0.17}, "mean_basin_volumes_Å3": {"Mg": 6.9, "Ag": 22.9, "Zn": 19.1, "Ga": 19.2}}, "structure": {"cell": {"a": 3.976, "b": 9.285, "c": 9.458}, "sites": [["Mg", "4c", 0, 0.4246, 0.25], ["Ag", "4a", 0, 0, 0], ["Zn", "4c", 0, 0.1321, 0.25], ["Ga", "8f", 0, 0.281, 0.5945]], "relaxed_in": "r²SCAN", "starting_structure": "a calculated one from the Alexandria database"}, "ground_state": {"method": "r²SCAN", "program": "our DFT code", "energy_above_hull_meV_per_atom": 99, "magnetic_order": "none"}, "run_times": {"this_property": ["Our DFT code, r²SCAN single point with Bader charges (10 atoms, 640 k-points): 15 s on 16 vCPUs (AMD EPYC)."]}}